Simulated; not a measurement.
{"fragment": "CCCCHO", "formula": "C4HO", "face": "Ru(10-11)", "about": "Part of a network of reactions for the thermal atomic layer deposition of Ru on itself. The slab was cut from the crystal at rev-vdW-DF2's lattice (a = 2.711, c = 4.276 Å), and is 6.5 Å thick, with its lowest 50% of atoms held. In rev-vdW-DF2 its surface energy is 10% above that of the lowest face that was tried, (0001). In rev-vdW-DF2's tests of this slab with Cl, CO and an adatom, a finer k-mesh than the energies' moved an energy of adsorption by up to 0.02 eV (1.0%), a wider cell (where the site was the same) by 0.008 eV (0.4%), and more held layers by 0.09 eV (4.8%), where the percentages are of those energies' mean size.", "method": "Plane-wave PAW DFT. rev-vdW-DF2 made the structures and vibrations, from starts that learned potentials proposed, and r²SCAN+rVV10, optB88-vdW and RPBE are single points on those structures. optB88-vdW is close kin to rev-vdW-DF2, so their agreement shows little, and RPBE has no dispersion, so it binds large fragments too weakly. A star marks what is adsorbed. Each fragment is alone in its cell on a clean face, where a film that grows is crowded and rough. Energies are electronic, with no zero-point energy unless they say so. The slab is Ru56, with its lowest 28 atoms held, in a cell of 0.93 nm² by 22.5 Å, with a dipole correction. Its k-mesh is 2×2 shifted for structures and 3×3 for energies, which are extrapolated from a Gaussian smearing of 0.2 eV. Each energy had a search for lower electronic states. rev-vdW-DF2's also tested for a magnet, and the other methods have spin only where it found one. Free molecules and solids were relaxed in rev-vdW-DF2 too, in cells and meshes of their own, and each method has one cutoff for them and the slab. Atoms count as bonded within 1.22 times the sum of their covalent radii plus 0.1 Å, and hollows of different stacking aren't told apart. Wavenumbers are with the slab held still, so by the reduced mass the stretch of a bond to one of its atoms is too low, by up to about half where that atom is much the lighter.", "search": "The learned potential PET-MAD relaxed 112 starts, which were made by docking it at random sites. It then tried 96 changes to the lowest. Another learned potential relaxed 144 more starts. DFT relaxed 3 of the proposed structures.", "known_errors": ["Against 9 binding energies of H, O and small molecules on Ru, Rh and Ir, derived from measurements, the mean absolute error was 0.33 eV (29% of the mean size) in rev-vdW-DF2, 0.49 (43%) in r²SCAN+rVV10, 0.33 (29%) in optB88-vdW and 0.29 (25%) in RPBE. In rev-vdW-DF2, all of them were too strong. RPBE's error is mostly that of NH₃ and two alkanes, which it binds too weakly or not at all. In rev-vdW-DF2, 7 differences between them of over 0.2 eV (0.61 on average) were 25% off, and 100% had the right sign. So rev-vdW-DF2 missed our pass mark (0.2 eV and 25%, with differences under 50% off and 85% right in sign). Trends between faces are barely tested. No measured case had a halogen, a precursor or a large ligand, or was on Mo or a compound.", "A random 75 early fragments were searched again, about three times as hard and from another seed. In rev-vdW-DF2 that found a state over 0.1 eV lower (3% of a mean formation energy) in 6 of them, by at most 0.8 eV. The larger ones among them had had about 50 to 65 starts on PET-MAD, where later ones have 112."], "first_starts_that_became_something_else_on_PET-MAD": {"cyclo[C(CHO)CC]*": 1}, "formation_energy_eV": {"reaction": "4 CH4(g) + H2O(g) → CCCCHO* + 8.5 H2(g)", "rev-vdW-DF2": 4.35, "r²SCAN+rVV10": 4.87, "optB88-vdW": 4.44, "RPBE": 5.96, "range": "1.61 eV, 33% of their mean size (0.52 eV without RPBE)", "signs": "agree"}, "in_rev-vdW-DF2": {"bonded": "C to 4 Ru; C to 2 Ru (×2); O to 1 Ru", "bonds_to_the_slab_Å": {"C1–Ru(s)": [2.03, 2.08, 2.31, 2.4], "C2–Ru(s)": [2.1, 2.22], "C3–Ru(s)": [2.12, 2.16], "O6–Ru(s)": [2.11]}, "own_bonds_Å": {"C1–C2": 1.38, "C2–C3": 1.4, "C3–C4": 1.42, "C4–H5": 1.1, "C4–O6": 1.27}, "bader_charge_e": -1.14, "bader_charges_e": {"C1": -0.42, "C2": -0.29, "C3": -0.27, "C4": 0.82, "H5": 0.07, "O6": -1.06}, "work_function_eV": {"clean": 5.2, "with_it": 4.84}, "d_band_centre_of_the_bonded_atoms_when_clean_eV": -1.38, "largest_move_of_a_slab_atom_Å": 0.14, "wavenumbers_cm-1": "102 190 247 254 293 340 367 406 447 512 598 876 923 1188 1293 1414 1491 2964", "poses_and_their_eV_above_it_on_the_structures_mesh": [["C to 4 Ru; C to 2 Ru (×2); O to 1 Ru", 0.0], ["C to 3 Ru; C to 2 Ru (×2); C to 1 Ru; O to 1 Ru", 0.35], ["C to 4 Ru; C to 2 Ru; C to 1 Ru; O to 1 Ru", 0.49]], "structure_Å": "C1 0.00 0.00 0.96; C2 1.30 0.04 1.41; C3 2.44 -0.75 1.59; C4 2.89 -1.70 2.54; H5 2.65 -1.60 3.62; O6 3.61 -2.69 2.19; Ru(s) 1.51 -1.43 -0.24; Ru(s) 1.47 1.33 -0.24; Ru(s) -1.23 1.33 0.05; Ru(s) -1.19 -1.45 0.06; Ru(s) 3.75 -0.05 0.07; Ru(s) 3.75 -2.85 0.08"}, "run_times": ["a search for a fragment's poses with the learned potential PET-MAD (62 atoms): 382 s on 16 vCPUs (Intel Xeon).", "relaxations with a learned potential, and not DFT (62 atoms): 23 s on one shared H100.", "rev-vdW-DF2 relaxation of a slab, 4 runs (56 to 62 atoms): 27 to 171 s each on 16 vCPUs (AMD EPYC, Intel Xeon).", "rev-vdW-DF2 single point on a slab, with a search for lower electronic states, 3 runs (56 to 62 atoms): 19 to 224 s each on 16 vCPUs (AMD EPYC).", "r²SCAN+rVV10 single point on a slab, with a search for lower electronic states, 2 runs (56 to 62 atoms): 134 to 486 s each on 16 vCPUs (AMD EPYC, Intel Xeon).", "optB88-vdW single point on a slab, with a search for lower electronic states, 2 runs (56 to 62 atoms): 45 to 47 s each on 16 vCPUs (AMD EPYC).", "RPBE single point on a slab, with a search for lower electronic states, 2 runs (56 to 62 atoms): 65 to 93 s each on 16 vCPUs (Intel Xeon).", "rev-vdW-DF2 force constants of an adsorbate by finite differences in the DFT code (62 atoms): 847 s on 16 vCPUs (Intel Xeon)."]}